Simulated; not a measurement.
{"material": "amorphous SiO₂/largely crystalline HfO₂ with an oxide layer of 75% Ta and 25% Be", "family": "dipole layers between amorphous silica and largely crystalline hafnia", "design": {"dopant": "Ta", "codopant": "Be", "share": 25}, "added_cations_1e14_per_cm2": {"Be": 1.81, "Ta": 5.44}, "method": "Learned potentials made this structure. NEP89 quenched the two films, and PET-MAD relaxed them, and then, with every mass set to 25 u, melted the middle of the stack at 5000 K, held it at 3200 K for 4.5 ps, cooled it to 1400 K in 9 ps and then to 100 K, and relaxed it. r²SCAN at 500 eV (PAW, Γ point, dipole correction) then relaxed it for up to 12 steps, towards 0.12 eV/Å. Atoms tagged 0 stayed where the potentials put them, and those tagged 2 moved as one body. The undoped stacks' and crystalline oxides' values were calculated beforehand in the DFT code, with the same PAW files. A threshold shift is the vacuum step of a blank, which is the same stack with a layer of HfO₂, less this stack's.", "check_against_measurements": "This method missed its check: for six elements, differences between mean shifts were 0.32 V off, where 0.25 was allowed and predicting no change gives 0.44. That supports a large change's direction, and not its size. The other quantities are unchecked. No measured shift was compared for Be.", "limits": "There is no silicon channel, gate metal or fixed charge, and the layer was put at the interface by hand. The potentials have no explicit long-range electrostatics. PET-MAD's energies favour large dipoles more than r²SCAN's do, so it probably exaggerates differences between layers. The slab's free faces can set its gap. The melt's height is fixed by an assumed volume for each oxide, which the added thickness mostly repeats.", "note": "This is one small glass. Its step scatters from glass to glass by 0.6 to 1.2 V, depending on the layer, so only the mean of many is a prediction. A state's shares are as the DFT code divides it among the atoms, and another division would give other shares.", "zero_of_the_shifts": "The blank only adds HfO₂ to HfO₂, which should shift nothing, yet its vacuum step lies 0.26 ± 0.05 V from that of the stack with no layer, for an unknown cause. So the zero of these shifts is unsure by about that much, and those from the blank were mostly more negative than the measured ones. This layer's mean shift is negative from the blank and positive from the stack with no layer, so the calculation doesn't show which way it moves a threshold.", "threshold_shift_of_all_cells_V": {"mean": -0.051, "standard_error": 0.069, "cells": 128, "mean_from_the_stack_with_no_layer": 0.214}, "r2SCAN": {"vacuum_step_hafnia_less_silica_eV": -1.806, "slab_gap_eV": 3.828, "highest_filled_state_shares": {"O": 0.95, "Si": 0.0, "Hf": 0.05, "Ta": 0.0, "Be": 0.0}, "lowest_empty_state_shares": {"O": 0.35, "Si": 0.0, "Hf": 0.1, "Ta": 0.55, "Be": 0.0}, "threshold_shift_V": 0.188, "largest_force_left_eV_per_angstrom": 0.095, "dopants": {"Be": {"effective_coordination_number": 2.86, "oxygen_bond_angstrom": 1.544, "share_of_its_oxygens_on_Si": 0.8, "share_of_its_oxygens_on_Hf": 0.2}, "Ta": {"effective_coordination_number": 4.69, "oxygen_bond_angstrom": 1.921, "share_of_its_oxygens_on_Si": 0.12, "share_of_its_oxygens_on_Hf": 0.71}}, "Si_O_Si_bridges": 43, "oxygens_on_one_Si": 10, "O_O_bonds": 0}, "structure_from_the_learned_potentials": {"cell_angstrom": [10.5, 10.5, 29.0], "elements": "O O O O Si O Si O O O O O Si O O Si Si Si O Si Si O O O Si O Si O O Si O O O Si O O O O O Si Si O O Si O O O O O Si Si O O O O O O Si Si O Si O O O Si Si O O Si O O Si O O Hf Hf O O O O O O O O O Hf Hf O Hf O Hf Hf Hf Hf O O Hf O Hf O O O O O O O O Hf Hf O Hf Hf Hf O O O Hf O O O O O O Hf O Hf O O O O O O Hf Hf O O O Hf O O O O Hf Hf O Ta O O O O Ta O O O O O O Ta Ta Ta O Ta Be O Be O O O O", "tags": "1011000011011110101110010000111011011111000100010111010000001110010100101121121211222112121112222122121112122222112222212112111112122121111222121111111111111111111111111", "positions_angstrom": [[5.26, 7.734, 9.986], [8.443, 6.073, 7.713], [10.003, 5.269, 13.141], [5.492, 10.046, 11.643], [9.724, 2.888, 8.194], [2.887, 0.908, 7.898], [4.263, 3.494, 6.866], [10.034, 6.24, 5.703], [0.48, 9.179, 10.173], [10.328, 10.33, 12.58], [4.219, 4.968, 6.199], [8.812, 6.337, 10.318], [3.544, 1.776, 9.122], [4.856, 5.026, 12.904], [2.743, 7.679, 10.334], [7.697, 0.242, 5.724], [2.515, 2.175, 12.076], [8.454, 5.959, 6.079], [6.863, 1.859, 10.939], [3.539, 5.118, 12.021], [5.794, 4.67, 14.175], [3.634, 6.554, 8.061], [2.22, 6.694, 5.897], [9.774, 7.785, 12.199], [1.938, 1.7, 6.812], [7.77, 4.581, 5.489], [6.352, 8.117, 5.983], [4.83, 7.526, 5.839], [7.572, 4.151, 9.591], [6.045, 0.54, 10.502], [8.718, 3.351, 11.867], [3.028, 2.708, 6.11], [8.906, 8.738, 8.761], [8.695, 5.313, 9.136], [8.655, 2.882, 7.006], [9.115, 2.053, 9.488], [7.098, 7.874, 11.862], [2.482, 6.255, 12.522], [2.632, 1.836, 10.492], [8.058, 2.852, 10.465], [7.491, 9.409, 8.367], [9.236, 10.458, 5.28], [0.541, 7.594, 7.798], [0.276, 9.012, 11.786], [6.641, 9.567, 5.251], [3.904, 3.24, 8.458], [10.012, 4.357, 8.829], [6.982, 10.0, 9.732], [6.643, 8.289, 7.566], [3.947, 6.833, 9.624], [8.715, 4.2, 13.24], [4.384, 7.967, 12.427], [7.672, 0.173, 7.358], [1.745, 8.77, 12.471], [0.144, 10.117, 7.565], [0.609, 8.67, 5.396], [5.844, 3.1, 6.695], [0.024, 8.908, 8.646], [0.727, 7.261, 6.197], [7.322, 1.73, 5.172], [2.853, 7.736, 11.967], [1.066, 2.059, 12.873], [3.973, 5.422, 10.48], [1.306, 0.767, 5.64], [0.179, 10.134, 5.935], [5.657, 8.398, 11.472], [0.671, 2.4, 7.613], [7.668, 1.659, 19.766], [3.73, 6.478, 6.464], [7.495, 7.1, 5.437], [4.888, 1.013, 9.507], [7.357, 3.101, 6.078], [9.252, 0.324, 15.034], [2.318, 1.942, 19.152], [7.477, 7.164, 23.4], [0.456, 3.615, 19.613], [7.691, 5.596, 20.15], [8.625, 1.914, 23.828], [9.403, 7.24, 14.886], [8.951, 3.665, 22.015], [10.232, 1.874, 20.284], [2.718, 10.097, 17.82], [3.374, 5.41, 23.826], [0.977, 3.661, 21.822], [0.938, 8.913, 23.781], [2.796, 10.328, 19.879], [9.293, 0.199, 19.574], [8.626, 8.912, 23.828], [3.905, 3.676, 19.166], [6.225, 3.666, 21.816], [0.917, 3.875, 14.078], [1.608, 1.374, 17.203], [1.54, 6.671, 19.816], [7.477, 3.664, 23.402], [3.38, 8.917, 23.825], [6.184, 8.915, 23.77], [4.816, 8.916, 22.295], [0.637, 3.208, 17.648], [10.068, 8.914, 22.306], [3.379, 1.914, 23.824], [0.363, 4.92, 15.862], [3.696, 3.664, 22.007], [9.446, 7.447, 17.973], [3.525, 4.878, 17.404], [9.846, 8.817, 20.245], [3.701, 7.164, 22.015], [8.978, 3.819, 18.657], [4.816, 1.916, 22.295], [7.48, 0.162, 23.402], [0.935, 1.915, 23.783], [10.068, 1.915, 22.307], [2.23, 3.662, 23.405], [6.13, 0.351, 19.495], [8.32, 2.143, 16.636], [8.949, 7.167, 22.01], [6.18, 5.415, 23.772], [2.23, 7.164, 23.406], [6.227, 7.162, 21.814], [0.979, 7.167, 21.821], [5.881, 4.002, 18.169], [3.7, 0.167, 22.008], [4.866, 5.064, 20.173], [7.56, 9.404, 19.471], [2.234, 0.163, 23.407], [3.372, 1.847, 16.348], [5.398, 5.88, 17.313], [4.17, 7.574, 17.199], [10.392, 0.383, 17.994], [4.898, 2.008, 20.079], [0.932, 5.418, 23.774], [7.307, 4.874, 13.572], [8.622, 5.417, 23.825], [4.813, 5.413, 22.297], [4.512, 1.439, 14.814], [6.184, 1.917, 23.769], [2.091, 8.582, 19.955], [10.358, 5.564, 20.183], [7.089, 3.802, 19.776], [4.618, 9.558, 20.016], [8.952, 0.164, 22.016], [0.978, 0.163, 21.826], [6.227, 0.163, 21.816], [8.26, 7.43, 19.64], [10.064, 5.417, 22.301], [6.93, 7.005, 17.952], [7.537, 0.397, 16.096], [6.428, 0.716, 14.725], [1.483, 10.143, 15.443], [7.698, 8.981, 16.226], [4.205, 9.817, 15.28], [9.335, 3.705, 16.744], [0.827, 2.18, 15.354], [2.247, 4.733, 19.738], [5.653, 5.746, 15.398], [5.449, 3.194, 14.672], [6.268, 0.516, 17.52], [2.583, 4.577, 14.817], [3.115, 8.872, 16.341], [8.427, 7.226, 16.472], [0.365, 0.578, 14.287], [3.575, 1.467, 13.045], [2.088, 5.716, 16.316], [9.795, 6.826, 13.475], [9.311, 3.332, 14.475], [8.418, 7.36, 11.33], [2.563, 3.815, 12.182], [2.223, 7.381, 15.425], [8.249, 5.218, 16.45], [1.373, 6.544, 17.874]]}, "structure_after_r2SCAN": {"cell_angstrom": [10.5, 10.5, 29.0], "elements": "O O O O Si O Si O O O O O Si O O Si Si Si O Si Si O O O Si O Si O O Si O O O Si O O O O O Si Si O O Si O O O O O Si Si O O O O O O Si Si O Si O O O Si Si O O Si O O Si O O Hf Hf O O O O O O O O O Hf Hf O Hf O Hf Hf Hf Hf O O Hf O Hf O O O O O O O O Hf Hf O Hf Hf Hf O O O Hf O O O O O O Hf O Hf O O O O O O Hf Hf O O O Hf O O O O Hf Hf O Ta O O O O Ta O O O O O O Ta Ta Ta O Ta Be O Be O O O O", "tags": "1011000011011110101110010000111011011111000100010111010000001110010100101121121211222112121112222122121112122222112222212112111112122121111222121111111111111111111111111", "positions_angstrom": [[5.284, 7.779, 9.975], [8.443, 6.073, 7.713], [10.104, 5.308, 12.944], [5.48, 10.071, 11.628], [9.724, 2.888, 8.194], [2.887, 0.908, 7.898], [4.263, 3.494, 6.866], [10.034, 6.24, 5.703], [0.565, 9.224, 10.118], [10.332, 10.407, 12.428], [4.219, 4.968, 6.199], [8.748, 6.304, 10.32], [3.581, 1.766, 9.084], [4.898, 5.071, 12.822], [2.78, 7.74, 10.314], [7.697, 0.242, 5.724], [2.602, 2.219, 11.971], [8.454, 5.959, 6.079], [6.868, 1.867, 10.936], [3.575, 5.167, 11.953], [5.919, 4.774, 14.04], [3.634, 6.554, 8.061], [2.22, 6.694, 5.897], [9.805, 7.83, 12.06], [1.938, 1.7, 6.812], [7.77, 4.581, 5.489], [6.352, 8.117, 5.983], [4.83, 7.526, 5.839], [7.56, 4.119, 9.536], [6.057, 0.548, 10.49], [8.797, 3.348, 11.763], [3.028, 2.708, 6.11], [8.907, 8.74, 8.801], [8.68, 5.297, 9.123], [8.655, 2.882, 7.006], [9.116, 2.022, 9.456], [7.114, 7.919, 11.859], [2.494, 6.282, 12.454], [2.651, 1.82, 10.42], [8.062, 2.831, 10.414], [7.491, 9.409, 8.367], [9.236, 10.458, 5.28], [0.541, 7.594, 7.798], [0.303, 9.066, 11.706], [6.641, 9.567, 5.251], [3.904, 3.24, 8.458], [10.012, 4.357, 8.829], [6.997, 10.004, 9.736], [6.643, 8.289, 7.566], [3.973, 6.883, 9.6], [8.798, 4.273, 13.073], [4.395, 7.992, 12.424], [7.672, 0.173, 7.358], [1.75, 8.813, 12.446], [0.144, 10.117, 7.565], [0.609, 8.67, 5.396], [5.844, 3.1, 6.695], [0.024, 8.908, 8.646], [0.727, 7.261, 6.197], [7.322, 1.73, 5.172], [2.87, 7.779, 11.945], [1.169, 2.06, 12.748], [4.01, 5.467, 10.425], [1.306, 0.767, 5.64], [0.179, 10.134, 5.935], [5.67, 8.428, 11.468], [0.671, 2.4, 7.613], [7.831, 1.729, 19.471], [3.73, 6.478, 6.464], [7.495, 7.1, 5.437], [4.927, 1.012, 9.461], [7.357, 3.101, 6.078], [9.418, 0.274, 14.93], [2.485, 2.081, 18.906], [7.66, 7.269, 23.102], [0.598, 3.734, 19.341], [7.85, 5.662, 19.916], [8.808, 2.019, 23.53], [9.591, 7.297, 14.699], [9.134, 3.771, 21.717], [10.401, 1.979, 19.995], [2.89, 10.207, 17.584], [3.557, 5.516, 23.528], [1.16, 3.767, 21.524], [1.121, 9.019, 23.483], [2.972, 10.443, 19.627], [9.459, 0.291, 19.305], [8.809, 9.018, 23.53], [4.042, 3.781, 18.907], [6.408, 3.772, 21.517], [1.022, 3.917, 13.887], [1.772, 1.479, 16.978], [1.667, 6.816, 19.494], [7.66, 3.769, 23.104], [3.563, 9.023, 23.526], [6.367, 9.021, 23.471], [4.999, 9.022, 21.997], [0.797, 3.326, 17.393], [10.251, 9.02, 22.008], [3.562, 2.02, 23.526], [0.502, 5.028, 15.62], [3.879, 3.769, 21.709], [9.612, 7.522, 17.717], [3.664, 4.986, 17.153], [10.032, 8.904, 19.953], [3.884, 7.27, 21.717], [9.13, 3.892, 18.409], [4.999, 2.021, 21.996], [7.663, 0.268, 23.103], [1.118, 2.021, 23.485], [10.251, 2.021, 22.009], [2.413, 3.768, 23.107], [6.298, 0.429, 19.191], [8.478, 2.152, 16.438], [9.132, 7.273, 21.712], [6.362, 5.52, 23.474], [2.413, 7.269, 23.108], [6.41, 7.268, 21.515], [1.162, 7.272, 21.523], [6.02, 4.091, 17.913], [3.882, 0.272, 21.71], [5.011, 5.206, 19.87], [7.728, 9.493, 19.181], [2.417, 0.269, 23.108], [3.516, 1.966, 16.124], [5.53, 6.01, 17.156], [4.365, 7.724, 17.038], [10.61, 0.453, 17.773], [5.07, 2.106, 19.8], [1.115, 5.524, 23.475], [7.404, 4.984, 13.374], [8.805, 5.522, 23.526], [4.996, 5.519, 21.999], [4.714, 1.533, 14.646], [6.367, 2.022, 23.47], [2.291, 8.698, 19.727], [10.494, 5.706, 19.876], [7.26, 3.878, 19.484], [4.796, 9.654, 19.751], [9.135, 0.269, 21.717], [1.161, 0.268, 21.528], [6.41, 0.269, 21.517], [8.436, 7.492, 19.399], [10.247, 5.523, 22.002], [7.11, 7.071, 17.757], [7.653, 0.43, 15.849], [6.63, 0.794, 14.425], [1.668, 10.18, 15.241], [7.779, 9.012, 15.986], [4.402, 9.921, 15.094], [9.478, 3.739, 16.482], [0.857, 2.222, 15.183], [2.383, 4.883, 19.441], [5.806, 5.88, 15.236], [5.645, 3.293, 14.566], [6.322, 0.613, 17.214], [2.711, 4.556, 14.621], [3.292, 8.963, 16.117], [8.563, 7.276, 16.246], [0.489, 0.588, 14.127], [3.73, 1.59, 12.913], [2.25, 5.798, 16.042], [9.916, 6.852, 13.289], [9.386, 3.416, 14.32], [8.408, 7.396, 11.273], [2.598, 3.859, 12.054], [2.52, 7.426, 15.126], [8.401, 5.265, 16.222], [1.582, 6.764, 17.552]]}, "run_times": ["melt and quench of 2 cells with the learned potential PET-MAD, 64 runs (169 atoms): 2,091 to 5,476 s each on 4 vCPUs (AMD EPYC, Intel Xeon).", "r²SCAN relaxation, 128 runs (169 atoms): 141 to 1,250 s each on 16 vCPUs (AMD EPYC, Intel Xeon).", "HSE06 single point, 4 runs (169 atoms): 439 to 1,078 s each on 16 vCPUs (AMD EPYC, Intel Xeon)."]}